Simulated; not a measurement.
{"series": "Ions by the loss of O from IrO2(OH)ₙ, in the gas", "what_changes": "the number of OH ligands, n", "about": "These values are gathered from the members' own records, and the series may have further members that aren't given here. A pair of members is compared in the methods that have both. The methods disagree on it if two put it in opposite orders, each by more than any stated margin, and it's otherwise too close to tell if one is within that margin. Signs are counted likewise. A percentage is null where the mean size is within the margin. Agreement between methods doesn't show that they're right.", "quantities": [{"quantity": "the threshold at 0 K of dissociative attachment, with the electron on what is lost, in eV", "methods_and_checks": ["A threshold is the least energy that an electron has to bring for the parts at rest, with no barrier or resonance calculated, and a negative one means that the step gives out energy. Single points in PySCF, in a triple-zeta basis with diffuse functions (quadruple zeta for CCSD(T)), on ωB97X-D3(BJ) structures, with a shared spin–orbit shift and, unless the value is vertical, zero-point energy. A member may never have been made. Each ion has the lowest form that any start reached. Other isomers weren't searched for, and may lie lower. Thresholds of attachment aren't checked against measurements."], "members": [{"member": "e⁻ + IrO2 → IrO + O⁻", "note": "The methods disagree on the spin of IrO: the doublet is lower in r²SCAN-D4, by up to 0.04 eV. The relaxed IrO is taken as the quartet in every method. ωB97M-V is 0.58 eV from CCSD(T) for this value, so the main value is unsure. Its own record has more doubts.", "ωB97M-V": 3.76, "PBE0-D3(BJ)": 3.91, "r²SCAN-D4": 4.29, "B2GP-PLYP-D3(BJ)": 4.4, "CCSD(T)": 4.34}, {"member": "e⁻ + IrO2(OH) → IrO(OH) + O⁻", "ωB97M-V": 2.82, "PBE0-D3(BJ)": 3.14, "r²SCAN-D4": 3.51, "B2GP-PLYP-D3(BJ)": 3.37, "CCSD(T)": 3.13}, {"member": "e⁻ + IrO2(OH)2 → IrO(OH)2 + O⁻", "note": "ωB97M-V is 0.37 eV from CCSD(T) for this value, so the main value is unsure.", "ωB97M-V": 1.47, "PBE0-D3(BJ)": 1.77, "r²SCAN-D4": 2.2, "B2GP-PLYP-D3(BJ)": 1.89, "CCSD(T)": 1.83}], "agreement": {"margin": 0.05, "all methods": {"on_each_member's_sign": {"agree": 3, "disagree": 0}, "on_each_pair's_order": {"agree": 3, "disagree": 0}}, "PBE0-D3(BJ) against ωB97M-V": {"on_each_member's_sign": {"agree": 3, "disagree": 0}, "on_each_pair's_order": {"agree": 3, "disagree": 0}, "mean_difference": 0.257, "mean_absolute_difference_as_percent_of_the_mean_size": 9.6, "mean_absolute_difference_in_changes_between_members_as_percent_of_their_mean_size": 7.4}, "r²SCAN-D4 against ωB97M-V": {"on_each_member's_sign": {"agree": 3, "disagree": 0}, "on_each_pair's_order": {"agree": 3, "disagree": 0}, "mean_difference": 0.65, "mean_absolute_difference_as_percent_of_the_mean_size": 24.2, "mean_absolute_difference_in_changes_between_members_as_percent_of_their_mean_size": 8.7}, "B2GP-PLYP-D3(BJ) against ωB97M-V": {"on_each_member's_sign": {"agree": 3, "disagree": 0}, "on_each_pair's_order": {"agree": 3, "disagree": 0}, "mean_difference": 0.537, "mean_absolute_difference_as_percent_of_the_mean_size": 20.0, "mean_absolute_difference_in_changes_between_members_as_percent_of_their_mean_size": 9.6}, "CCSD(T) against ωB97M-V": {"on_each_member's_sign": {"agree": 3, "disagree": 0}, "on_each_pair's_order": {"agree": 3, "disagree": 0}, "mean_difference": 0.417, "mean_absolute_difference_as_percent_of_the_mean_size": 15.5, "mean_absolute_difference_in_changes_between_members_as_percent_of_their_mean_size": 11.8}}}, {"quantity": "the threshold at 0 K of dissociative ionisation, in eV", "methods_and_checks": ["A threshold is the least energy that an electron has to bring for the parts at rest, with no barrier or resonance calculated, and a negative one means that the step gives out energy. Single points in PySCF, in a triple-zeta basis with diffuse functions (quadruple zeta for CCSD(T)), on ωB97X-D3(BJ) structures, with a shared spin–orbit shift and, unless the value is vertical, zero-point energy. A member may never have been made. Each ion has the lowest form that any start reached. Other isomers weren't searched for, and may lie lower. The check that follows covers only the members that are marked as within it. On 16 measured thresholds of dissociative ionisation (of halomethanes, three hydrides and three carbonyls), ωB97M-V is off by a mean of 0.25 eV (2.1%), which passes the limit of 3% that was set beforehand, as do its trends."], "members": [{"member": "e⁻ + IrO2 → IrO⁺ + O + 2 e⁻", "note": "ωB97M-V is 0.40 eV from CCSD(T) for this value, so the main value is unsure. CCSD(T) is unsure, since its triples move it by 1.09 eV for this value. Its own record has more doubts.", "ωB97M-V": 14.59, "PBE0-D3(BJ)": 14.55, "r²SCAN-D4": 14.92, "B2GP-PLYP-D3(BJ)": 15.24, "CCSD(T)": 15.0}, {"member": "e⁻ + IrO2(OH) → IrO(OH)⁺ + O + 2 e⁻", "note": "CCSD(T) is unsure, since its triples move it by 0.65 eV for this value.", "ωB97M-V": 13.95, "PBE0-D3(BJ)": 14.13, "r²SCAN-D4": 14.66, "B2GP-PLYP-D3(BJ)": 14.43, "CCSD(T)": 14.27}, {"member": "e⁻ + IrO2(OH)2 → IrO(OH)2⁺ + O + 2 e⁻", "ωB97M-V": 12.27, "PBE0-D3(BJ)": 12.43, "r²SCAN-D4": 12.83, "B2GP-PLYP-D3(BJ)": 12.31, "CCSD(T)": 12.4}], "agreement": {"margin": 0.05, "all methods": {"on_each_member's_sign": {"agree": 3, "disagree": 0}, "on_each_pair's_order": {"agree": 3, "disagree": 0}}, "PBE0-D3(BJ) against ωB97M-V": {"on_each_member's_sign": {"agree": 3, "disagree": 0}, "on_each_pair's_order": {"agree": 3, "disagree": 0}, "mean_difference": 0.1, "mean_absolute_difference_as_percent_of_the_mean_size": 0.9, "mean_absolute_difference_in_changes_between_members_as_percent_of_their_mean_size": 9.5}, "r²SCAN-D4 against ωB97M-V": {"on_each_member's_sign": {"agree": 3, "disagree": 0}, "on_each_pair's_order": {"agree": 3, "disagree": 0}, "mean_difference": 0.533, "mean_absolute_difference_as_percent_of_the_mean_size": 3.9, "mean_absolute_difference_in_changes_between_members_as_percent_of_their_mean_size": 16.4}, "B2GP-PLYP-D3(BJ) against ωB97M-V": {"on_each_member's_sign": {"agree": 3, "disagree": 0}, "on_each_pair's_order": {"agree": 3, "disagree": 0}, "mean_difference": 0.39, "mean_absolute_difference_as_percent_of_the_mean_size": 2.9, "mean_absolute_difference_in_changes_between_members_as_percent_of_their_mean_size": 26.3}, "CCSD(T) against ωB97M-V": {"on_each_member's_sign": {"agree": 3, "disagree": 0}, "on_each_pair's_order": {"agree": 3, "disagree": 0}, "mean_difference": 0.287, "mean_absolute_difference_as_percent_of_the_mean_size": 2.1, "mean_absolute_difference_in_changes_between_members_as_percent_of_their_mean_size": 12.1}}}, {"quantity": "the threshold at 0 K of dissociative attachment, with the electron on what remains, in eV", "methods_and_checks": ["A threshold is the least energy that an electron has to bring for the parts at rest, with no barrier or resonance calculated, and a negative one means that the step gives out energy. Single points in PySCF, in a triple-zeta basis with diffuse functions (quadruple zeta for CCSD(T)), on ωB97X-D3(BJ) structures, with a shared spin–orbit shift and, unless the value is vertical, zero-point energy. A member may never have been made. Each ion has the lowest form that any start reached. Other isomers weren't searched for, and may lie lower. Thresholds of attachment aren't checked against measurements."], "members": [{"member": "e⁻ + IrO2 → IrO⁻ + O", "note": "CCSD(T) is unsure, since its triples move it by 0.69 eV for this value.", "ωB97M-V": 3.34, "PBE0-D3(BJ)": 3.31, "r²SCAN-D4": 3.56, "B2GP-PLYP-D3(BJ)": 3.76, "CCSD(T)": 3.54}, {"member": "e⁻ + IrO2(OH) → IrO(OH)⁻ + O", "note": "CCSD(T) is unsure, since its triples move it by 0.79 eV for this value.", "ωB97M-V": 2.33, "PBE0-D3(BJ)": 2.55, "r²SCAN-D4": 3.1, "B2GP-PLYP-D3(BJ)": 2.95, "CCSD(T)": 2.64}, {"member": "e⁻ + IrO2(OH)2 → IrO(OH)2⁻ + O", "note": "CCSD(T) is unsure, since its triples move it by 0.65 eV for this value. The triplet of IrO(OH)2⁻ lies too close to its singlet to be sure of its spin.", "ωB97M-V": 1.09, "PBE0-D3(BJ)": 1.53, "r²SCAN-D4": 2.17, "B2GP-PLYP-D3(BJ)": 1.54, "CCSD(T)": 1.3}], "agreement": {"margin": 0.05, "all methods": {"on_each_member's_sign": {"agree": 3, "disagree": 0}, "on_each_pair's_order": {"agree": 3, "disagree": 0}}, "PBE0-D3(BJ) against ωB97M-V": {"on_each_member's_sign": {"agree": 3, "disagree": 0}, "on_each_pair's_order": {"agree": 3, "disagree": 0}, "mean_difference": 0.21, "mean_absolute_difference_as_percent_of_the_mean_size": 10.2, "mean_absolute_difference_in_changes_between_members_as_percent_of_their_mean_size": 20.9}, "r²SCAN-D4 against ωB97M-V": {"on_each_member's_sign": {"agree": 3, "disagree": 0}, "on_each_pair's_order": {"agree": 3, "disagree": 0}, "mean_difference": 0.69, "mean_absolute_difference_as_percent_of_the_mean_size": 30.6, "mean_absolute_difference_in_changes_between_members_as_percent_of_their_mean_size": 38.2}, "B2GP-PLYP-D3(BJ) against ωB97M-V": {"on_each_member's_sign": {"agree": 3, "disagree": 0}, "on_each_pair's_order": {"agree": 3, "disagree": 0}, "mean_difference": 0.497, "mean_absolute_difference_as_percent_of_the_mean_size": 22.0, "mean_absolute_difference_in_changes_between_members_as_percent_of_their_mean_size": 8.9}, "CCSD(T) against ωB97M-V": {"on_each_member's_sign": {"agree": 3, "disagree": 0}, "on_each_pair's_order": {"agree": 3, "disagree": 0}, "mean_difference": 0.24, "mean_absolute_difference_as_percent_of_the_mean_size": 10.7, "mean_absolute_difference_in_changes_between_members_as_percent_of_their_mean_size": 4.9}}}]}